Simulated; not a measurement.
{"formula": "ThRhSi3", "space_group": "I4mm", "property": "optical response and colour of a metal", "method": {"name": "r²SCAN", "program": "dft", "known_error": "In our tests on 21 metals, its reflectance near 633 nm missed the measured one by 4 percentage points in the median, but by 19 to 28 in copper, TiN and AuAl₂, and in an earlier test by 38 in VN."}, "notes": ["The spectrum is that of independent particles, without local fields or spin–orbit coupling. The free electrons' damping isn't calculated, but taken as 0.1 eV. The transitions between bands are smeared by 0.1 eV, and their lifetimes, which would smooth peaks and dips, are left out.", "A reflectance is a flat surface's at normal incidence, and the colour is that of its mirror reflection in daylight. They and ε are means over polarisations. The film is free-standing and has that mean ε, and the sunlight is AM1.5G. The sphere is far smaller than the wavelength, and a value for a range is a mean over photon energy.", "The lowest plasmon is taken as the first energy at which ε₁ rises through zero with an ε₂ under 2, or under 5 if that zero is sharp. The strongest peak of energy loss can lie far higher. Over 8 eV ε₁ often grazes zero, so the plasmon can be many eV wide, and another zero could have counted. Its energy hasn't been tested against measurement."], "structure": {"cell": {"a": 4.262, "c": 9.665}, "sites": [["Th", "2a", 0, 0, 0], ["Rh", "2a", 0, 0, 0.3439], ["Si", "2a", 0, 0, 0.5894], ["Si", "4b", 0, 0.5, 0.2357]], "relaxed_in": "r²SCAN", "starting_structure": "a calculated one from the Materials Project"}, "values": {"unscreened_plasma_energy_of_free_electrons_eV": 3.98, "least_unscreened_plasma_energy_over_polarisations_eV": 2.82, "polarisation_of_plasmon_and_onset": "across c", "lowest_plasmon_eV": 16.97, "interband_onset_eV": null, "reflectance_percent": {"450 nm": 51, "550 nm": 55, "633 nm": 53, "650 nm": 53}, "permittivity_at_633_nm": {"ε1": 8.7, "ε2": 25}, "interband_ε2": {"0.5 eV": 60, "0.75 eV": 36, "1 eV": 24, "1.25 eV": 24, "1.5 eV": 24, "2 eV": 25, "3 eV": 19, "5 eV": 12}, "colour_CIELAB": {"L*": 78, "a*": -1, "b*": 3, "C*": 3}, "sunlight_absorbed_by_an_opaque_piece_percent": 45, "daylight_through_a_10_nm_film_percent": 19, "width_of_hyperbolic_range_eV": 0.0, "absorption_of_a_small_sphere_in_water_um2_per_um3": {"400 to 700 nm": 11, "700 to 1350 nm": 4.8}, "mean_interband_ε2_from_800_to_2500_nm": 30}, "ground_state": {"method": "r²SCAN", "program": "dft", "energy_above_hull_meV_per_atom": 0, "magnetic_order": "none"}, "notes_on_the_results": {"notes": ["The free electrons' plasma energy is 3.98 eV (4.4 across c and 2.8 along c). The plasmon is given for light polarised across c, where the crystal conducts best. That polarisation's ε₁ first rises through zero at 1.09 eV, but with an ε₂ of 25 that is too damped to count as a plasmon. The lowest zero that is sharp, or has little loss, is the plasmon at 16.97 eV.", "Up to 8 eV, the mean ε₂ of the transitions between bands has a local peak of 66 at 0.4 eV. For light polarised across c, the ε₂ of the transitions between bands is already over 1 at 0.3 eV, the lowest energy that is looked at, so no onset is given. A clear window, in which it stays under 1 just above the plasmon, is looked for only where the plasmon lies under 5 eV.", "The absorption of a small sphere of it in water has no strong, clear peak between 0.5 and 5 eV, but rises to 43 μm² per μm³ by 5 eV. The sphere's plasmon needs ε₁ near −3.5 and a small ε₂.", "From 3.49 eV to 4.23 eV, ε₁ is negative for one polarisation and positive for another, and that is the widest of several such stretches. But to count as hyperbolic it has to be larger in size than ε₂ in both, and no such range is 0.05 eV wide. Within that stretch it comes nearest at 4.04 eV, where ε is −2.9 + 14i across c and 2.6 + 14i along c."]}, "run_times": {"this_property": ["r²SCAN single point with independent-particle optics (5 atoms, 800 k-points, 44 empty bands): 8.4 min on 4 vCPUs (AMD EPYC)."]}}